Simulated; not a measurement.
{"formula": "Ba2MgTe3O12", "space_group": "R-3m", "property": "band gap", "method": {"name": "HSE06, without phonons or spin–orbit coupling, but for the values that name the coupling", "program": "dft", "known_error": "In our tests on 150 semiconductors to which it gave 1 to 4 eV, HSE06 missed the measured gap by 0.3 eV on average, and was up to about 1 eV too narrow in ionic ones."}, "notes": ["HSE06's band edges were sought on its k-mesh, at points where the ground state's bands lie at or near their edges, and where its own levels pointed to a narrower gap. So a place that symmetry doesn't fix is usually taken from those bands, and is only rough.", "The change that spin–orbit coupling makes to the gap is from HSE06 made self-consistent with it.", "Coordinates of k are in the reciprocal axes of the conventional cell."], "values": {"band_gap_eV": 3.54, "gap_type": "indirect", "valence_top_at": "near k = (0.21, 0, 1.3)", "conduction_bottom_at": "Γ", "least_direct_gap_eV": 3.92, "least_direct_gap_at": "Γ", "band_gap_with_spin_orbit_eV": 3.54, "least_direct_gap_with_spin_orbit_eV": 3.91}, "structure": {"cell": {"a": 7.28, "c": 17.138}, "sites": [["Ba", "6c", 0, 0, 0.3505], ["Mg", "3a", 0, 0, 0], ["Te", "9d", 0.5, 0, 0.5], ["O", "18h", 0.1307, 0.8693, 0.1916], ["O", "18h", 0.1389, 0.8611, 0.9392]], "relaxed_in": "r²SCAN", "starting_structure": "a calculated one from the Alexandria database"}, "ground_state": {"method": "r²SCAN", "program": "dft", "energy_above_hull_meV_per_atom": 55, "band_gap_eV": 2.48, "band_gap_with_spin_orbit_eV": 2.49, "magnetic_order": "none"}, "run_times": {"this_property": ["HSE06 single point with band energies, 2 runs (18 atoms): 11 s (16 k-points, bands at 1 k-point) and 28 s (50 k-points, bands at 3 k-points) on 16 vCPUs (AMD EPYC).", "HSE06+SOC single point with band energies (18 atoms, 16 k-points, bands at 1 k-point): 69 s on 16 vCPUs (AMD EPYC).", "Together these used 29 vCPU-minutes."]}}